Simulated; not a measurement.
{"material": "amorphous Mg₀.₅Si₀.₅O₀.₉₁N₀.₃₉ on 4H-SiC", "family": "amorphous insulators on GaN and silicon carbide", "design": {"channel": "4H-SiC", "host": "Si", "guest": "Mg", "share": 0.5, "nitrogen": 0.3}, "what": "one periodic stack of amorphous Mg₀.₅Si₀.₅O₀.₉₁N₀.₃₉ and 4H-SiC(0001), with two interfaces", "formula": "Mg26C120H24N24O54Si146", "method": "Quenched from the melt with the learned potential PET-MAD, and partly relaxed in r²SCAN with the channel's inner planes held. The barriers use this stack's line-up, HSE06 edges for the channel, and dielectric-dependent PBE0 edges for the vibrating glass. The channel is two mirrored halves, whose backs are capped with hydrogen and face each other across a gap.", "check_against_measurements": {"summary": "Barriers for holes were compared with 18 photoemission values from three groups, mostly of simple oxides on GaN. A change of insulator within one group's values was 0.63 eV off, against 1.03 eV for predicting no change, but among the metal oxides alone it was hardly better than predicting no change. Barriers for electrons failed the same check (1.6 eV off, no better than no change), and oxynitrides, the interface's own dipole and the other properties are unchecked.", "properties": {"barrier for holes": {"bar": "missed, with an error in a change of 0.63 eV, where 0.5 was allowed and predicting no change gives 1.03", "least_change_taken_as_resolved": "0.65 eV"}}, "failed": {"barrier for electrons": "an error in a change of 1.63 eV, against a bar of 0.50 and 1.60 for predicting no change"}}, "known_limit": "Against 12 measured cases on GaN and SiC, ten of this method's conduction edges were within about 0.8 eV, as often high as low. MgO's was about 3 eV too low, and that of an oxide of Al and Ti 1.5 eV too high. So a change in the barrier for electrons between insulators was no better than predicting none.", "caveats": ["By our own rule, a cell is partly crystallised if its cations' strongest Bragg peak is over half a perfect crystal's. Glassy ones have 0.15 to 0.4 of it, and some lie between.", "The hybrid's gaps of these glasses can miss those of real films by about 2 eV either way. Silica's is 9.9 eV against a measured 8.9 (Afanas'ev and Stesmans, 2000), and MgO's barriers on GaN are 2.3 eV for holes and 0.1 for electrons, against a measured 1.2 and 2.8 (Supardan and colleagues, 2019)."], "why_null": "On GaN, this method put the conduction edge about 3 eV too low for MgO, and 1.5 eV too high for an oxide of Al and Ti, so it gives no barrier for electrons for insulators like those.", "against_photoemission": "This very pair wasn't compared. In the check's SiO₂ on 4H-SiC, the insulator's conduction edge over the channel's valence edge is 0.13 eV above one group's measured value, and the barrier for holes is 0.88 eV above one group's measured value. Nitrogen moves the valence edge, and this design may miss by another amount.", "quench_ps": 13.8, "partly_crystallised": false, "strongest_bragg_peak_of_the_cations": 0.221, "barriers_ev": {"electrons": null, "holes": 0.666}, "r2scan_gap_at_one_k_point_ev": 0.512, "largest_force_left_ev_angstrom": 0.056, "structure_from_learned_potential": {"lattice_angstrom": [[9.228, 5.328, 0.0], [-9.228, 5.328, 0.0], [0.0, 0.0, 46.169]], "sites_fractional": [["Si", 0.9976, 0.4968, 0.5958], ["Si", 0.1609, 0.8352, 0.591], ["Si", 0.9993, 0.0008, 0.5924], ["Si", 0.1623, 0.3319, 0.5943], ["Si", 0.3309, 0.672, 0.592], ["Si", 0.3242, 0.1682, 0.5954], ["Si", 0.4982, 0.5087, 0.599], ["Si", 0.662, 0.8345, 0.5936], ["Si", 0.5007, 0.0055, 0.5901], ["Si", 0.6668, 0.3332, 0.5945], ["Si", 0.8354, 0.6714, 0.5951], ["Si", 0.8321, 0.1664, 0.5903], ["C", 0.1628, 0.6676, 0.5802], ["C", 0.3312, 0.0036, 0.5801], ["C", 0.1636, 0.169, 0.5792], ["C", 0.3307, 0.5018, 0.582], ["C", 0.4986, 0.8365, 0.5787], ["C", 0.4976, 0.3373, 0.584], ["C", 0.6639, 0.6676, 0.5817], ["C", 0.8303, 0.9976, 0.5798], ["C", 0.6664, 0.1701, 0.5779], ["C", 0.8319, 0.5008, 0.5815], ["C", 0.9973, 0.835, 0.5783], ["C", 0.9994, 0.3333, 0.5796], ["Si", 0.1655, 0.6663, 0.539], ["Si", 0.3327, 0.0012, 0.5387], ["Si", 0.1662, 0.1673, 0.5388], ["Si", 0.3332, 0.4998, 0.5398], ["Si", 0.5001, 0.8336, 0.5382], ["Si", 0.4996, 0.335, 0.5406], ["Si", 0.6658, 0.6662, 0.54], ["Si", 0.8327, 0.9988, 0.5386], ["Si", 0.6668, 0.1678, 0.5379], ["Si", 0.833, 0.5001, 0.5399], ["Si", 0.9991, 0.8334, 0.5383], ["Si", 0.0004, 0.3336, 0.5389], ["C", 0.1667, 0.5, 0.5255], ["C", 0.3333, 0.8333, 0.5255], ["C", 0.1667, 1.0, 0.5255], ["C", 0.3333, 0.3333, 0.5255], ["C", 0.5, 0.6667, 0.5255], ["C", 0.5, 0.1667, 0.5255], ["C", 0.6667, 0.5, 0.5255], ["C", 0.8333, 0.8333, 0.5255], ["C", 0.6667, 1.0, 0.5255], ["C", 0.8333, 0.3333, 0.5255], ["C", 0.0, 0.6667, 0.5255], ["C", 0.0, 0.1667, 0.5255], ["Si", 0.1667, 0.5, 0.4845], ["Si", 0.3333, 0.8333, 0.4845], ["Si", 0.1667, 1.0, 0.4845], ["Si", 0.3333, 0.3333, 0.4845], ["Si", 0.5, 0.6667, 0.4845], ["Si", 0.5, 0.1667, 0.4845], ["Si", 0.6667, 0.5, 0.4845], ["Si", 0.8333, 0.8333, 0.4845], ["Si", 0.6667, 1.0, 0.4845], ["Si", 0.8333, 0.3333, 0.4845], ["Si", 0.0, 0.6667, 0.4845], ["Si", 0.0, 0.1667, 0.4845], ["C", 0.1667, 0.6667, 0.4708], ["C", 0.3333, 0.0, 0.4708], ["C", 0.1667, 0.1667, 0.4708], ["C", 0.3333, 0.5, 0.4708], ["C", 0.5, 0.8333, 0.4708], ["C", 0.5, 0.3333, 0.4708], ["C", 0.6667, 0.6667, 0.4708], ["C", 0.8333, 0.0, 0.4708], ["C", 0.6667, 0.1667, 0.4708], ["C", 0.8333, 0.5, 0.4708], ["C", 0.0, 0.8333, 0.4708], ["C", 0.0, 0.3333, 0.4708], ["Si", 0.1667, 0.6667, 0.4299], ["Si", 0.3333, 0.0, 0.4299], ["Si", 0.1667, 0.1667, 0.4299], ["Si", 0.3333, 0.5, 0.4299], ["Si", 0.5, 0.8333, 0.4299], ["Si", 0.5, 0.3333, 0.4299], ["Si", 0.6667, 0.6667, 0.4299], ["Si", 0.8333, 0.0, 0.4299], ["Si", 0.6667, 0.1667, 0.4299], ["Si", 0.8333, 0.5, 0.4299], ["Si", 0.0, 0.8333, 0.4299], ["Si", 0.0, 0.3333, 0.4299], ["C", 1.0, 0.5, 0.4164], ["C", 0.1667, 0.8333, 0.4164], ["C", 0.0, 0.0, 0.4164], ["C", 0.1667, 0.3333, 0.4164], ["C", 0.3333, 0.6667, 0.4164], ["C", 0.3333, 0.1667, 0.4164], ["C", 0.5, 0.5, 0.4164], ["C", 0.6667, 0.8333, 0.4164], ["C", 0.5, 1.0, 0.4164], ["C", 0.6667, 0.3333, 0.4164], ["C", 0.8333, 0.6667, 0.4164], ["C", 0.8333, 0.1667, 0.4164], ["Si", 1.0, 0.5, 0.3754], ["Si", 0.1667, 0.8333, 0.3754], ["Si", 0.0, 0.0, 0.3754], ["Si", 0.1667, 0.3333, 0.3754], ["Si", 0.3333, 0.6667, 0.3754], ["Si", 0.3333, 0.1667, 0.3754], ["Si", 0.5, 0.5, 0.3754], ["Si", 0.6667, 0.8333, 0.3754], ["Si", 0.5, 1.0, 0.3754], ["Si", 0.6667, 0.3333, 0.3754], ["Si", 0.8333, 0.6667, 0.3754], ["Si", 0.8333, 0.1667, 0.3754], ["C", 0.1667, 0.6667, 0.3618], ["C", 0.3333, 0.0, 0.3618], ["C", 0.1667, 0.1667, 0.3618], ["C", 0.3333, 0.5, 0.3618], ["C", 0.5, 0.8333, 0.3618], ["C", 0.5, 0.3333, 0.3618], ["C", 0.6667, 0.6667, 0.3618], ["C", 0.8333, 0.0, 0.3618], ["C", 0.6667, 0.1667, 0.3618], ["C", 0.8333, 0.5, 0.3618], ["C", 0.0, 0.8333, 0.3618], ["C", 0.0, 0.3333, 0.3618], ["H", 0.1667, 0.6667, 0.3386], ["H", 0.3333, 0.0, 0.3386], ["H", 0.1667, 0.1667, 0.3386], ["H", 0.3333, 0.5, 0.3386], ["H", 0.5, 0.8333, 0.3386], ["H", 0.5, 0.3333, 0.3386], ["H", 0.6667, 0.6667, 0.3386], ["H", 0.8333, 0.0, 0.3386], ["H", 0.6667, 0.1667, 0.3386], ["H", 0.8333, 0.5, 0.3386], ["H", 0.0, 0.8333, 0.3386], ["H", 0.0, 0.3333, 0.3386], ["Si", 0.0051, 0.5054, 0.0013], ["Si", 0.1654, 0.83, 0.9991], ["Si", 0.9995, 0.0005, 0.001], ["Si", 0.1683, 0.339, 0.9975], ["Si", 0.334, 0.6704, 0.9988], ["Si", 0.3342, 0.1685, 0.007], ["Si", 0.4995, 0.5056, 0.0015], ["Si", 0.6735, 0.842, 0.0003], ["Si", 0.5081, 0.0024, 0.9972], ["Si", 0.6684, 0.3386, 1.0], ["Si", 0.8317, 0.6659, 0.0003], ["Si", 0.8384, 0.1719, 0.0023], ["C", 0.1702, 0.6711, 0.015], ["C", 0.3364, 0.0007, 0.0112], ["C", 0.1673, 0.1691, 0.0129], ["C", 0.3333, 0.5028, 0.0133], ["C", 0.5041, 0.837, 0.0127], ["C", 0.5011, 0.3365, 0.0141], ["C", 0.6685, 0.6721, 0.0138], ["C", 0.8366, 0.0037, 0.0154], ["C", 0.6678, 0.1713, 0.0127], ["C", 0.8338, 0.5012, 0.0139], ["C", 0.0007, 0.8338, 0.0127], ["C", 0.0038, 0.3376, 0.0141], ["Si", 0.1673, 0.6673, 0.0549], ["Si", 0.3339, 0.9989, 0.0545], ["Si", 0.1662, 0.1675, 0.055], ["Si", 0.3328, 0.501, 0.0542], ["Si", 0.5008, 0.8338, 0.054], ["Si", 0.5005, 0.3342, 0.0555], ["Si", 0.6669, 0.6684, 0.0547], ["Si", 0.8334, 1.0, 0.0554], ["Si", 0.6669, 0.1675, 0.0543], ["Si", 0.8335, 0.5, 0.0547], ["Si", 0.9997, 0.8325, 0.0543], ["Si", 0.0012, 0.3346, 0.0547], ["C", 0.1667, 0.5, 0.0681], ["C", 0.3333, 0.8333, 0.0681], ["C", 0.1667, 1.0, 0.0681], ["C", 0.3333, 0.3333, 0.0681], ["C", 0.5, 0.6667, 0.0681], ["C", 0.5, 0.1667, 0.0681], ["C", 0.6667, 0.5, 0.0681], ["C", 0.8333, 0.8333, 0.0681], ["C", 0.6667, 1.0, 0.0681], ["C", 0.8333, 0.3333, 0.0681], ["C", 0.0, 0.6667, 0.0681], ["C", 0.0, 0.1667, 0.0681], ["Si", 0.1667, 0.5, 0.1091], ["Si", 0.3333, 0.8333, 0.1091], ["Si", 0.1667, 1.0, 0.1091], ["Si", 0.3333, 0.3333, 0.1091], ["Si", 0.5, 0.6667, 0.1091], ["Si", 0.5, 0.1667, 0.1091], ["Si", 0.6667, 0.5, 0.1091], ["Si", 0.8333, 0.8333, 0.1091], ["Si", 0.6667, 1.0, 0.1091], ["Si", 0.8333, 0.3333, 0.1091], ["Si", 0.0, 0.6667, 0.1091], ["Si", 0.0, 0.1667, 0.1091], ["C", 0.1667, 0.6667, 0.1227], ["C", 0.3333, 0.0, 0.1227], ["C", 0.1667, 0.1667, 0.1227], ["C", 0.3333, 0.5, 0.1227], ["C", 0.5, 0.8333, 0.1227], ["C", 0.5, 0.3333, 0.1227], ["C", 0.6667, 0.6667, 0.1227], ["C", 0.8333, 0.0, 0.1227], ["C", 0.6667, 0.1667, 0.1227], ["C", 0.8333, 0.5, 0.1227], ["C", 0.0, 0.8333, 0.1227], ["C", 0.0, 0.3333, 0.1227], ["Si", 0.1667, 0.6667, 0.1636], ["Si", 0.3333, 0.0, 0.1636], ["Si", 0.1667, 0.1667, 0.1636], ["Si", 0.3333, 0.5, 0.1636], ["Si", 0.5, 0.8333, 0.1636], ["Si", 0.5, 0.3333, 0.1636], ["Si", 0.6667, 0.6667, 0.1636], ["Si", 0.8333, 0.0, 0.1636], ["Si", 0.6667, 0.1667, 0.1636], ["Si", 0.8333, 0.5, 0.1636], ["Si", 0.0, 0.8333, 0.1636], ["Si", 0.0, 0.3333, 0.1636], ["C", 1.0, 0.5, 0.1771], ["C", 0.1667, 0.8333, 0.1771], ["C", 0.0, 0.0, 0.1771], ["C", 0.1667, 0.3333, 0.1771], ["C", 0.3333, 0.6667, 0.1771], ["C", 0.3333, 0.1667, 0.1771], ["C", 0.5, 0.5, 0.1771], ["C", 0.6667, 0.8333, 0.1771], ["C", 0.5, 1.0, 0.1771], ["C", 0.6667, 0.3333, 0.1771], ["C", 0.8333, 0.6667, 0.1771], ["C", 0.8333, 0.1667, 0.1771], ["Si", 1.0, 0.5, 0.2181], ["Si", 0.1667, 0.8333, 0.2181], ["Si", 0.0, 0.0, 0.2181], ["Si", 0.1667, 0.3333, 0.2181], ["Si", 0.3333, 0.6667, 0.2181], ["Si", 0.3333, 0.1667, 0.2181], ["Si", 0.5, 0.5, 0.2181], ["Si", 0.6667, 0.8333, 0.2181], ["Si", 0.5, 1.0, 0.2181], ["Si", 0.6667, 0.3333, 0.2181], ["Si", 0.8333, 0.6667, 0.2181], ["Si", 0.8333, 0.1667, 0.2181], ["C", 0.1667, 0.6667, 0.2318], ["C", 0.3333, 0.0, 0.2318], ["C", 0.1667, 0.1667, 0.2318], ["C", 0.3333, 0.5, 0.2318], ["C", 0.5, 0.8333, 0.2318], ["C", 0.5, 0.3333, 0.2318], ["C", 0.6667, 0.6667, 0.2318], ["C", 0.8333, 0.0, 0.2318], ["C", 0.6667, 0.1667, 0.2318], ["C", 0.8333, 0.5, 0.2318], ["C", 0.0, 0.8333, 0.2318], ["C", 0.0, 0.3333, 0.2318], ["H", 0.1667, 0.6667, 0.255], ["H", 0.3333, 0.0, 0.255], ["H", 0.1667, 0.1667, 0.255], ["H", 0.3333, 0.5, 0.255], ["H", 0.5, 0.8333, 0.255], ["H", 0.5, 0.3333, 0.255], ["H", 0.6667, 0.6667, 0.255], ["H", 0.8333, 0.0, 0.255], ["H", 0.6667, 0.1667, 0.255], ["H", 0.8333, 0.5, 0.255], ["H", 0.0, 0.8333, 0.255], ["H", 0.0, 0.3333, 0.255], ["Mg", 0.9891, 0.4519, 0.8544], ["O", 0.2885, 0.1602, 0.6301], ["Mg", 0.1974, 0.472, 0.8051], ["O", 0.6992, 0.8745, 0.9636], ["Mg", 0.0162, 0.1952, 0.848], ["O", 0.3491, 0.483, 0.9029], ["O", 0.5589, 0.5474, 0.8664], ["N", 0.8616, 0.6986, 0.631], ["O", 0.9955, 0.6966, 0.7332], ["O", 0.6371, 0.8359, 0.6301], ["O", 0.4559, 0.3442, 0.7649], ["Mg", 0.4294, 0.9553, 0.7672], ["O", 0.5776, 0.5146, 0.6986], ["Mg", 0.9155, 0.9511, 0.7073], ["N", 0.7856, 0.4191, 0.8535], ["O", 0.3173, 0.84, 0.878], ["N", 0.8318, 0.1594, 0.7683], ["Si", 0.2899, 0.7388, 0.8495], ["Si", 0.2385, 0.4342, 0.8734], ["Si", 0.1638, 0.6684, 0.95], ["O", 0.403, 0.5315, 0.7952], ["Si", 0.3079, 0.7362, 0.6938], ["N", 0.2942, 0.5811, 0.8508], ["O", 0.8049, 0.1193, 0.8712], ["Si", 0.3419, 0.0103, 0.824], ["Si", 0.8177, 0.2246, 0.8023], ["Mg", 0.441, 0.3243, 0.8525], ["O", 0.9818, 0.0017, 0.9658], ["N", 0.1923, 0.4073, 0.7034], ["O", 0.6536, 0.3549, 0.9637], ["O", 0.0222, 0.5253, 0.9665], ["N", 0.4974, 0.5437, 0.6367], ["O", 0.809, 0.1483, 0.6257], ["N", 0.5741, 0.4236, 0.8176], ["O", 0.8416, 0.1578, 0.9672], ["N", 0.6385, 0.5233, 0.9157], ["N", 0.0612, 0.3455, 0.8876], ["O", 0.351, 0.7012, 0.6279], ["O", 0.8872, 0.6262, 0.8063], ["Mg", 0.7548, 0.9113, 0.8684], ["O", 0.5954, 0.0646, 0.7391], ["N", 0.354, 0.909, 0.6871], ["O", 0.1385, 0.7278, 0.7817], ["Si", 0.7501, 0.4578, 0.8205], ["Si", 0.008, 0.8462, 0.6429], ["O", 0.6113, 0.8224, 0.8369], ["N", 0.1187, 0.125, 0.7319], ["N", 0.4027, 0.1138, 0.7926], ["O", 0.1583, 0.8103, 0.9639], ["Si", 0.1374, 0.2265, 0.7016], ["O", 0.6704, 0.2997, 0.6299], ["O", 0.805, 0.6405, 0.9654], ["Mg", 0.9834, 0.6483, 0.6902], ["O", 0.1531, 0.4288, 0.7621], ["N", 0.0061, 0.1358, 0.6764], ["O", 0.1554, 0.312, 0.631], ["O", 0.7904, 0.502, 0.6798], ["Mg", 0.3942, 0.449, 0.6792], ["O", 0.0073, 0.48, 0.6295], ["Si", 0.2474, 0.5161, 0.734], ["Si", 0.6568, 0.5095, 0.9504], ["O", 0.2646, 0.2229, 0.6787], ["Si", 0.1561, 0.7568, 0.7462], ["Mg", 0.2777, 0.1275, 0.7586], ["Mg", 0.0309, 0.2219, 0.7577], ["Mg", 0.6616, 0.1892, 0.8589], ["N", 0.4402, 0.6925, 0.6815], ["O", 0.5815, 0.7543, 0.9053], ["O", 0.8818, 0.0686, 0.9189], ["Mg", 0.5044, 0.8199, 0.939], ["Si", 0.5723, 0.9206, 0.8149], ["N", 0.6777, 0.0986, 0.8215], ["Si", 0.5342, 0.5851, 0.8996], ["Si", 0.6708, 0.1545, 0.6407], ["N", 0.008, 0.0003, 0.6302], ["N", 0.727, 0.3404, 0.7908], ["O", 0.5153, 0.5033, 0.9665], ["Si", 0.4914, 0.5217, 0.7676], ["O", 0.0499, 0.8625, 0.6776], ["O", 0.7468, 0.9196, 0.7321], ["N", 0.386, 0.8696, 0.823], ["Mg", 0.8183, 0.5893, 0.7603], ["Mg", 0.187, 0.4561, 0.9306], ["O", 0.5269, 0.0061, 0.9624], ["O", 0.2492, 0.3129, 0.8536], ["Si", 0.6919, 0.9937, 0.7557], ["Mg", 0.6104, 0.7166, 0.7134], ["Mg", 0.2405, 0.0062, 0.6979], ["O", 0.763, 0.8105, 0.6816], ["O", 0.1116, 0.6545, 0.8375], ["Mg", 0.6066, 0.1788, 0.9353], ["O", 0.2552, 0.9356, 0.7431], ["N", 0.9854, 0.3239, 0.8183], ["Mg", 0.7691, 0.5631, 0.8799], ["O", 0.1717, 0.9772, 0.8847], ["N", 0.2559, 0.6841, 0.7307], ["Si", 0.5349, 0.2949, 0.7919], ["N", 0.4205, 0.1168, 0.854], ["O", 0.4435, 0.0802, 0.9106], ["N", 0.3227, 0.6763, 0.9623], ["N", 0.5668, 0.8817, 0.7793], ["Mg", 0.0912, 0.437, 0.662], ["O", 0.6906, 0.1064, 0.672], ["O", 0.5131, 0.0204, 0.6266], ["O", 0.7866, 0.2621, 0.9143], ["Si", 0.8548, 0.0259, 0.9523], ["Mg", 0.807, 0.991, 0.6573], ["Si", 0.0641, 0.735, 0.8128], ["Mg", 0.7367, 0.2685, 0.7494], ["Si", 0.8895, 0.211, 0.8999], ["O", 0.7375, 0.4298, 0.7332], ["Mg", 0.5064, 0.6127, 0.8312], ["O", 0.6604, 0.6272, 0.7627], ["O", 0.9643, 0.9994, 0.8549], ["Si", 0.0455, 0.9069, 0.8595], ["Si", 0.3386, 0.0055, 0.8839], ["Si", 0.1412, 0.1622, 0.6484], ["Si", 0.6558, 0.4142, 0.7024], ["Mg", 0.5437, 0.0698, 0.6993], ["O", 0.1651, 0.3344, 0.9634], ["O", 0.917, 0.7479, 0.8673], ["O", 0.1511, 0.6329, 0.6772], ["O", 0.1482, 0.6171, 0.9178], ["Mg", 0.7098, 0.6212, 0.6618], ["O", 0.5369, 0.2457, 0.6986], ["O", 0.4183, 0.5576, 0.7393], ["N", 0.1428, 0.909, 0.8264], ["Mg", 0.328, 0.8691, 0.6454], ["O", 0.1547, 0.8462, 0.6272], ["Si", 0.4867, 0.6944, 0.6462]]}, "structure_after_r2scan": {"lattice_angstrom": [[9.228, 5.328, 0.0], [-9.228, 5.328, 0.0], [0.0, 0.0, 46.169]], "sites_fractional": [["Si", 0.9985, 0.4936, 0.5957], ["Si", 0.1618, 0.8322, 0.5909], ["Si", 0.9999, 0.9971, 0.5922], ["Si", 0.1624, 0.3281, 0.5942], ["Si", 0.332, 0.668, 0.592], ["Si", 0.325, 0.165, 0.595], ["Si", 0.4996, 0.5047, 0.5985], ["Si", 0.6626, 0.8313, 0.5933], ["Si", 0.5009, 0.002, 0.5903], ["Si", 0.667, 0.3288, 0.5944], ["Si", 0.8367, 0.6676, 0.5947], ["Si", 0.8323, 0.1636, 0.5903], ["C", 0.1641, 0.665, 0.5803], ["C", 0.332, 0.0009, 0.58], ["C", 0.164, 0.1662, 0.579], ["C", 0.331, 0.4981, 0.5818], ["C", 0.499, 0.8335, 0.5786], ["C", 0.4985, 0.3339, 0.5836], ["C", 0.6653, 0.6652, 0.5813], ["C", 0.831, 0.9954, 0.5797], ["C", 0.6665, 0.1665, 0.5779], ["C", 0.832, 0.497, 0.5813], ["C", 0.9982, 0.832, 0.578], ["C", 0.9996, 0.3302, 0.5795], ["Si", 0.1656, 0.6657, 0.5391], ["Si", 0.3329, 0.0007, 0.5389], ["Si", 0.1662, 0.1668, 0.5388], ["Si", 0.333, 0.4991, 0.5399], ["Si", 0.5001, 0.8332, 0.5383], ["Si", 0.4999, 0.3344, 0.5406], ["Si", 0.6661, 0.6658, 0.54], ["Si", 0.8329, 0.9983, 0.5387], ["Si", 0.6668, 0.1672, 0.538], ["Si", 0.8329, 0.4992, 0.54], ["Si", 0.9993, 0.8329, 0.5383], ["Si", 0.0004, 0.3331, 0.539], ["C", 0.1667, 0.5, 0.5255], ["C", 0.3333, 0.8333, 0.5255], ["C", 0.1667, 1.0, 0.5255], ["C", 0.3333, 0.3333, 0.5255], ["C", 0.5, 0.6667, 0.5255], ["C", 0.5, 0.1667, 0.5255], ["C", 0.6667, 0.5, 0.5255], ["C", 0.8333, 0.8333, 0.5255], ["C", 0.6667, 1.0, 0.5255], ["C", 0.8333, 0.3333, 0.5255], ["C", 0.0, 0.6667, 0.5255], ["C", 0.0, 0.1667, 0.5255], ["Si", 0.1667, 0.5, 0.4845], ["Si", 0.3333, 0.8333, 0.4845], ["Si", 0.1667, 1.0, 0.4845], ["Si", 0.3333, 0.3333, 0.4845], ["Si", 0.5, 0.6667, 0.4845], ["Si", 0.5, 0.1667, 0.4845], ["Si", 0.6667, 0.5, 0.4845], ["Si", 0.8333, 0.8333, 0.4845], ["Si", 0.6667, 1.0, 0.4845], ["Si", 0.8333, 0.3333, 0.4845], ["Si", 0.0, 0.6667, 0.4845], ["Si", 0.0, 0.1667, 0.4845], ["C", 0.1667, 0.6667, 0.4708], ["C", 0.3333, 0.0, 0.4708], ["C", 0.1667, 0.1667, 0.4708], ["C", 0.3333, 0.5, 0.4708], ["C", 0.5, 0.8333, 0.4708], ["C", 0.5, 0.3333, 0.4708], ["C", 0.6667, 0.6667, 0.4708], ["C", 0.8333, 0.0, 0.4708], ["C", 0.6667, 0.1667, 0.4708], ["C", 0.8333, 0.5, 0.4708], ["C", 0.0, 0.8333, 0.4708], ["C", 0.0, 0.3333, 0.4708], ["Si", 0.1667, 0.6667, 0.4299], ["Si", 0.3333, 0.0, 0.4299], ["Si", 0.1667, 0.1667, 0.4299], ["Si", 0.3333, 0.5, 0.4299], ["Si", 0.5, 0.8333, 0.4299], ["Si", 0.5, 0.3333, 0.4299], ["Si", 0.6667, 0.6667, 0.4299], ["Si", 0.8333, 0.0, 0.4299], ["Si", 0.6667, 0.1667, 0.4299], ["Si", 0.8333, 0.5, 0.4299], ["Si", 0.0, 0.8333, 0.4299], ["Si", 0.0, 0.3333, 0.4299], ["C", 1.0, 0.5, 0.4164], ["C", 0.1667, 0.8333, 0.4164], ["C", 0.0, 0.0, 0.4164], ["C", 0.1667, 0.3333, 0.4164], ["C", 0.3333, 0.6667, 0.4164], ["C", 0.3333, 0.1667, 0.4164], ["C", 0.5, 0.5, 0.4164], ["C", 0.6667, 0.8333, 0.4164], ["C", 0.5, 1.0, 0.4164], ["C", 0.6667, 0.3333, 0.4164], ["C", 0.8333, 0.6667, 0.4164], ["C", 0.8333, 0.1667, 0.4164], ["Si", 1.0, 0.5, 0.3754], ["Si", 0.1667, 0.8333, 0.3754], ["Si", 0.0, 0.0, 0.3754], ["Si", 0.1667, 0.3333, 0.3754], ["Si", 0.3333, 0.6667, 0.3754], ["Si", 0.3333, 0.1667, 0.3754], ["Si", 0.5, 0.5, 0.3754], ["Si", 0.6667, 0.8333, 0.3754], ["Si", 0.5, 1.0, 0.3754], ["Si", 0.6667, 0.3333, 0.3754], ["Si", 0.8333, 0.6667, 0.3754], ["Si", 0.8333, 0.1667, 0.3754], ["C", 0.1667, 0.6667, 0.3618], ["C", 0.3333, 0.0, 0.3618], ["C", 0.1667, 0.1667, 0.3618], ["C", 0.3333, 0.5, 0.3618], ["C", 0.5, 0.8333, 0.3618], ["C", 0.5, 0.3333, 0.3618], ["C", 0.6667, 0.6667, 0.3618], ["C", 0.8333, 0.0, 0.3618], ["C", 0.6667, 0.1667, 0.3618], ["C", 0.8333, 0.5, 0.3618], ["C", 0.0, 0.8333, 0.3618], ["C", 0.0, 0.3333, 0.3618], ["H", 0.1667, 0.6667, 0.3386], ["H", 0.3333, 0.0, 0.3386], ["H", 0.1667, 0.1667, 0.3386], ["H", 0.3333, 0.5, 0.3386], ["H", 0.5, 0.8333, 0.3386], ["H", 0.5, 0.3333, 0.3386], ["H", 0.6667, 0.6667, 0.3386], ["H", 0.8333, 0.0, 0.3386], ["H", 0.6667, 0.1667, 0.3386], ["H", 0.8333, 0.5, 0.3386], ["H", 0.0, 0.8333, 0.3386], ["H", 0.0, 0.3333, 0.3386], ["Si", 0.0027, 0.5025, 0.0014], ["Si", 0.1633, 0.8272, 0.9989], ["Si", 0.999, 0.9986, 0.0012], ["Si", 0.1683, 0.3381, 0.9971], ["Si", 0.3343, 0.67, 0.998], ["Si", 0.3333, 0.1668, 0.0069], ["Si", 0.4994, 0.5031, 0.0008], ["Si", 0.6719, 0.8392, 0.9997], ["Si", 0.5072, 0.0013, 0.998], ["Si", 0.668, 0.3348, 0.0001], ["Si", 0.8303, 0.6632, 1.0], ["Si", 0.8374, 0.1691, 0.0018], ["C", 0.1691, 0.6686, 0.0149], ["C", 0.3344, 0.9984, 0.0115], ["C", 0.1668, 0.168, 0.013], ["C", 0.3338, 0.502, 0.0128], ["C", 0.5032, 0.8351, 0.0127], ["C", 0.5007, 0.3343, 0.014], ["C", 0.6675, 0.6699, 0.0136], ["C", 0.8355, 0.0016, 0.0153], ["C", 0.6683, 0.1694, 0.0132], ["C", 0.8327, 0.4992, 0.0141], ["C", 0.9994, 0.8315, 0.0127], ["C", 0.0027, 0.3353, 0.0138], ["Si", 0.1672, 0.6668, 0.0546], ["Si", 0.3334, 0.9986, 0.0545], ["Si", 0.1662, 0.1675, 0.0549], ["Si", 0.333, 0.501, 0.0538], ["Si", 0.5008, 0.8332, 0.0538], ["Si", 0.5004, 0.3338, 0.0554], ["Si", 0.6666, 0.6682, 0.0544], ["Si", 0.833, 0.9995, 0.0552], ["Si", 0.6673, 0.1673, 0.0543], ["Si", 0.8333, 0.4995, 0.0546], ["Si", 0.9992, 0.8318, 0.0541], ["Si", 0.0011, 0.3342, 0.0543], ["C", 0.1667, 0.5, 0.0681], ["C", 0.3333, 0.8333, 0.0681], ["C", 0.1667, 1.0, 0.0681], ["C", 0.3333, 0.3333, 0.0681], ["C", 0.5, 0.6667, 0.0681], ["C", 0.5, 0.1667, 0.0681], ["C", 0.6667, 0.5, 0.0681], ["C", 0.8333, 0.8333, 0.0681], ["C", 0.6667, 1.0, 0.0681], ["C", 0.8333, 0.3333, 0.0681], ["C", 0.0, 0.6667, 0.0681], ["C", 0.0, 0.1667, 0.0681], ["Si", 0.1667, 0.5, 0.1091], ["Si", 0.3333, 0.8333, 0.1091], ["Si", 0.1667, 1.0, 0.1091], ["Si", 0.3333, 0.3333, 0.1091], ["Si", 0.5, 0.6667, 0.1091], ["Si", 0.5, 0.1667, 0.1091], ["Si", 0.6667, 0.5, 0.1091], ["Si", 0.8333, 0.8333, 0.1091], ["Si", 0.6667, 1.0, 0.1091], ["Si", 0.8333, 0.3333, 0.1091], ["Si", 0.0, 0.6667, 0.1091], ["Si", 0.0, 0.1667, 0.1091], ["C", 0.1667, 0.6667, 0.1227], ["C", 0.3333, 0.0, 0.1227], ["C", 0.1667, 0.1667, 0.1227], ["C", 0.3333, 0.5, 0.1227], ["C", 0.5, 0.8333, 0.1227], ["C", 0.5, 0.3333, 0.1227], ["C", 0.6667, 0.6667, 0.1227], ["C", 0.8333, 0.0, 0.1227], ["C", 0.6667, 0.1667, 0.1227], ["C", 0.8333, 0.5, 0.1227], ["C", 0.0, 0.8333, 0.1227], ["C", 0.0, 0.3333, 0.1227], ["Si", 0.1667, 0.6667, 0.1636], ["Si", 0.3333, 0.0, 0.1636], ["Si", 0.1667, 0.1667, 0.1636], ["Si", 0.3333, 0.5, 0.1636], ["Si", 0.5, 0.8333, 0.1636], ["Si", 0.5, 0.3333, 0.1636], ["Si", 0.6667, 0.6667, 0.1636], ["Si", 0.8333, 0.0, 0.1636], ["Si", 0.6667, 0.1667, 0.1636], ["Si", 0.8333, 0.5, 0.1636], ["Si", 0.0, 0.8333, 0.1636], ["Si", 0.0, 0.3333, 0.1636], ["C", 1.0, 0.5, 0.1771], ["C", 0.1667, 0.8333, 0.1771], ["C", 0.0, 0.0, 0.1771], ["C", 0.1667, 0.3333, 0.1771], ["C", 0.3333, 0.6667, 0.1771], ["C", 0.3333, 0.1667, 0.1771], ["C", 0.5, 0.5, 0.1771], ["C", 0.6667, 0.8333, 0.1771], ["C", 0.5, 1.0, 0.1771], ["C", 0.6667, 0.3333, 0.1771], ["C", 0.8333, 0.6667, 0.1771], ["C", 0.8333, 0.1667, 0.1771], ["Si", 1.0, 0.5, 0.2181], ["Si", 0.1667, 0.8333, 0.2181], ["Si", 0.0, 0.0, 0.2181], ["Si", 0.1667, 0.3333, 0.2181], ["Si", 0.3333, 0.6667, 0.2181], ["Si", 0.3333, 0.1667, 0.2181], ["Si", 0.5, 0.5, 0.2181], ["Si", 0.6667, 0.8333, 0.2181], ["Si", 0.5, 1.0, 0.2181], ["Si", 0.6667, 0.3333, 0.2181], ["Si", 0.8333, 0.6667, 0.2181], ["Si", 0.8333, 0.1667, 0.2181], ["C", 0.1667, 0.6667, 0.2318], ["C", 0.3333, 0.0, 0.2318], ["C", 0.1667, 0.1667, 0.2318], ["C", 0.3333, 0.5, 0.2318], ["C", 0.5, 0.8333, 0.2318], ["C", 0.5, 0.3333, 0.2318], ["C", 0.6667, 0.6667, 0.2318], ["C", 0.8333, 0.0, 0.2318], ["C", 0.6667, 0.1667, 0.2318], ["C", 0.8333, 0.5, 0.2318], ["C", 0.0, 0.8333, 0.2318], ["C", 0.0, 0.3333, 0.2318], ["H", 0.1667, 0.6667, 0.255], ["H", 0.3333, 0.0, 0.255], ["H", 0.1667, 0.1667, 0.255], ["H", 0.3333, 0.5, 0.255], ["H", 0.5, 0.8333, 0.255], ["H", 0.5, 0.3333, 0.255], ["H", 0.6667, 0.6667, 0.255], ["H", 0.8333, 0.0, 0.255], ["H", 0.6667, 0.1667, 0.255], ["H", 0.8333, 0.5, 0.255], ["H", 0.0, 0.8333, 0.255], ["H", 0.0, 0.3333, 0.255], ["Mg", 0.9931, 0.4174, 0.8519], ["O", 0.2893, 0.1558, 0.6295], ["Mg", 0.2012, 0.4442, 0.8042], ["O", 0.699, 0.87, 0.9636], ["Mg", 0.0197, 0.1547, 0.848], ["O", 0.356, 0.4698, 0.9018], ["O", 0.5621, 0.5126, 0.8654], ["N", 0.8644, 0.6908, 0.6305], ["O", 0.9986, 0.6827, 0.7317], ["O", 0.6386, 0.8304, 0.6297], ["O", 0.463, 0.3156, 0.7634], ["Mg", 0.4328, 0.9279, 0.7668], ["O", 0.5831, 0.4991, 0.6977], ["Mg", 0.9215, 0.9317, 0.7058], ["N", 0.7896, 0.3852, 0.8521], ["O", 0.3188, 0.7924, 0.8751], ["N", 0.8362, 0.1326, 0.7669], ["Si", 0.2947, 0.6996, 0.8456], ["Si", 0.2434, 0.4044, 0.8725], ["Si", 0.1566, 0.6601, 0.9503], ["O", 0.4035, 0.4962, 0.7932], ["Si", 0.312, 0.7239, 0.6938], ["N", 0.298, 0.5423, 0.8477], ["O", 0.8175, 0.0932, 0.87], ["Si", 0.3486, 0.9781, 0.8238], ["Si", 0.821, 0.1911, 0.8014], ["Mg", 0.4456, 0.2898, 0.8525], ["O", 0.9832, 0.9999, 0.9661], ["N", 0.1875, 0.3928, 0.7024], ["O", 0.6551, 0.3465, 0.9636], ["O", 0.0155, 0.52, 0.9666], ["N", 0.5015, 0.5367, 0.636], ["O", 0.8088, 0.1442, 0.6255], ["N", 0.5773, 0.3947, 0.8168], ["O", 0.839, 0.1521, 0.9666], ["N", 0.641, 0.5018, 0.9152], ["N", 0.0675, 0.3273, 0.8872], ["O", 0.3549, 0.694, 0.6279], ["O", 0.8882, 0.5976, 0.8055], ["Mg", 0.7492, 0.8766, 0.868], ["O", 0.5997, 0.0445, 0.7385], ["N", 0.356, 0.8962, 0.6871], ["O", 0.1356, 0.7083, 0.7802], ["Si", 0.7536, 0.428, 0.8196], ["Si", 0.0076, 0.84, 0.6428], ["O", 0.6174, 0.7861, 0.8339], ["N", 0.1268, 0.1104, 0.7314], ["N", 0.4051, 0.0865, 0.793], ["O", 0.1533, 0.8046, 0.9637], ["Si", 0.138, 0.2128, 0.7017], ["O", 0.6695, 0.2935, 0.6297], ["O", 0.8041, 0.6351, 0.9651], ["Mg", 0.9876, 0.6377, 0.6887], ["O", 0.1512, 0.4106, 0.7616], ["N", 0.0077, 0.1204, 0.6764], ["O", 0.1537, 0.3047, 0.6309], ["O", 0.7948, 0.4868, 0.6788], ["Mg", 0.3956, 0.4399, 0.6801], ["O", 0.0097, 0.4754, 0.6293], ["Si", 0.2455, 0.497, 0.7335], ["Si", 0.6584, 0.5009, 0.9502], ["O", 0.2663, 0.215, 0.6781], ["Si", 0.1581, 0.7402, 0.7453], ["Mg", 0.2829, 0.1054, 0.7584], ["Mg", 0.0399, 0.2006, 0.76], ["Mg", 0.6698, 0.1574, 0.8575], ["N", 0.4437, 0.68, 0.6814], ["O", 0.5965, 0.7384, 0.9], ["O", 0.8854, 0.0571, 0.9193], ["Mg", 0.4679, 0.837, 0.9331], ["Si", 0.5781, 0.8863, 0.8127], ["N", 0.6818, 0.0635, 0.8203], ["Si", 0.5419, 0.5664, 0.8975], ["Si", 0.6712, 0.1493, 0.6411], ["N", 0.0097, 0.9939, 0.6298], ["N", 0.7306, 0.3093, 0.7903], ["O", 0.5171, 0.4964, 0.9659], ["Si", 0.4916, 0.4911, 0.7652], ["O", 0.052, 0.854, 0.6773], ["O", 0.7525, 0.8998, 0.7301], ["N", 0.391, 0.8364, 0.8204], ["Mg", 0.8236, 0.5712, 0.7589], ["Mg", 0.1943, 0.4541, 0.9288], ["O", 0.5246, 0.0094, 0.9635], ["O", 0.2517, 0.2744, 0.8556], ["Si", 0.6961, 0.9706, 0.7541], ["Mg", 0.6159, 0.7004, 0.7129], ["Mg", 0.2457, 0.9986, 0.6981], ["O", 0.7644, 0.795, 0.6797], ["O", 0.1176, 0.6157, 0.8332], ["Mg", 0.6155, 0.1674, 0.9345], ["O", 0.2592, 0.9183, 0.7426], ["N", 0.9912, 0.2835, 0.8169], ["Mg", 0.7761, 0.5278, 0.88], ["O", 0.1841, 0.9378, 0.8861], ["N", 0.2593, 0.6677, 0.7303], ["Si", 0.5396, 0.2663, 0.7912], ["N", 0.4296, 0.0793, 0.855], ["O", 0.4555, 0.0012, 0.9105], ["N", 0.3202, 0.6771, 0.9615], ["N", 0.5711, 0.8528, 0.7768], ["Mg", 0.0946, 0.4284, 0.6613], ["O", 0.6933, 0.0978, 0.6718], ["O", 0.5136, 0.0151, 0.6267], ["O", 0.7845, 0.2404, 0.9106], ["Si", 0.8523, 0.0176, 0.9526], ["Mg", 0.8066, 0.982, 0.6577], ["Si", 0.0653, 0.7064, 0.8122], ["Mg", 0.7471, 0.2481, 0.7486], ["Si", 0.8953, 0.1918, 0.8985], ["O", 0.7435, 0.4084, 0.732], ["Mg", 0.5178, 0.5743, 0.8285], ["O", 0.66, 0.6006, 0.7602], ["O", 0.9679, 0.9584, 0.8576], ["Si", 0.0545, 0.8697, 0.861], ["Si", 0.3462, 0.9566, 0.8829], ["Si", 0.1425, 0.1546, 0.6483], ["Si", 0.6605, 0.3976, 0.7015], ["Mg", 0.5457, 0.0551, 0.6995], ["O", 0.1669, 0.3353, 0.9629], ["O", 0.935, 0.7055, 0.867], ["O", 0.1565, 0.624, 0.6765], ["O", 0.1449, 0.6106, 0.9179], ["Mg", 0.7106, 0.6048, 0.6609], ["O", 0.5389, 0.2307, 0.6968], ["O", 0.4139, 0.5262, 0.7376], ["N", 0.1497, 0.8774, 0.8275], ["Mg", 0.3265, 0.8575, 0.6456], ["O", 0.156, 0.842, 0.627], ["Si", 0.4911, 0.6863, 0.6462]]}, "definitions": "The barrier for holes is the channel's valence edge less the insulator's, and that for electrons is the insulator's conduction edge less the channel's. By our own rule, the glass's valence edge passes over one filled level for every 20 anions, which in oxides usually puts it 0.2 to 0.7 eV under the highest, and with nitrogen can put it further. Its conduction edge passes over up to as many empty levels that are spread over fewer than ten atoms.", "run_times": ["r²SCAN and HSE06 on the channel's crystal (8 atoms): 8 s on 16 vCPUs (Intel Xeon).", "melt, quench and vibrations of the glass with PET-MAD, 6 runs (129 atoms): 1,989 to 4,084 s each on 4 vCPUs (AMD EPYC).", "r²SCAN relaxation of the glass in the DFT code, 6 runs (129 atoms): 101 to 520 s each on 16 vCPUs (AMD EPYC, Intel Xeon).", "levels of the glass in the DFT code, once with HSE06 and twice with dielectric-dependent PBE0, 6 runs (129 atoms): 189 to 385 s each on 16 vCPUs (AMD EPYC, Intel Xeon).", "melt and quench of the insulator on the channel with PET-MAD, 10 runs (298 atoms): 1,140 to 3,279 s each on 16 vCPUs (AMD EPYC).", "r²SCAN relaxation of the stack in the DFT code, 10 runs (394 atoms): 217 to 723 s each on 16 vCPUs (AMD EPYC)."]}